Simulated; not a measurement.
{"property": "capture of carriers at a defect's level", "host": "monoclinic ZrO₂", "formula": "ZrO2", "space_group": "P2_1/c", "defect": "Re on a site of Zr", "symbol": "Re_Zr", "level": "(-4/-5)", "series": ["Capture at the levels of Re_Zr in monoclinic ZrO₂", "Capture at the (-4/-5) level of Re_Zr in monoclinic ZrO₂, alone and with a neighbouring defect", "Capture at the (-4/-5) level of defects on a site of Zr in monoclinic ZrO₂", "Capture at the (-4/-5) level of Re on a cation's site, in several hosts"], "method": "Every value is calculated by DFT, and not measured, in our plane-wave PAW DFT code. Each is under its method's name: the screened hybrid HSE06; DD-r²SCAN, which is r²SCAN with a share of 1/ε∞ = 0.206 of unscreened exact exchange; the middle-range hybrid HISS; or plain r²SCAN, whose gap is too narrow. The cell has 144 sites, on r²SCAN's lattice, with one mean-value k-point and smooth cutoffs centred on 510 eV (HSE06 and HISS) and 540 eV (DD-r²SCAN and r²SCAN). Each charge's start came from a search of many sites, shapes and spins in r²SCAN and HSE06. HSE06 relaxed those starts. To find two states that a downhill path joins, one charge's structure is then given the other charge and relaxed. Each method relaxed both states at those spins, and followed each along the line through the minima, with closed shells kept unpolarised. Lower electronic states were searched for at both minima's structures, and not at the other points. The points take a looser SCF tolerance than the default, which moved a test's energy by under 0.2 meV. Where the carrier leaves its orbital on the defect, the difference of the two curves is extended as a straight line. Levels have Kumagai and Oba's correction (Phys. Rev. B 89, 195205), and count from that method's own band edges. The ions beyond the cell are added, as a second vibration that a point charge displaces, to the relaxation energies, Huang–Rhys factors, light, barriers and cross-sections. Cross-sections follow Alkauskas, Yan and Van de Walle (Phys. Rev. B 90, 075202), on each method's anharmonic curves. All take HSE06's electron–phonon coupling with the bands within 26 meV of the edge, uncorrected for the cell's charge, and a point charge's Sommerfeld factor at HSE06's harmonic mean mass. That analysis is by our own code. There is no spin–orbit coupling, dispersion term, vibrational entropy or narrowing of the gap by vibrations.", "lab_check": {"result": "This kind missed most of the marks that were set before it was compared with measurements. Only its levels passed. The figures are HSE06's, mostly for Si, Ge and GaN, and no gate oxide or silicon nitride was checked.", "levels": "Passed in HSE06 and DD-r²SCAN, and missed in the other two. 55 of 57 were found, and missed by 0.13 eV on average (10% of the gap), and by up to 0.67. DD-r²SCAN's missed by 0.13, HISS's by 0.18 and r²SCAN's by 0.28. Differences within a host missed by 0.14 eV, which is 90% of their mean size, though those over 0.2 eV had the right sign in 93% of pairs. The only three in oxides (Ga₂O₃ and ZnO) were all about 0.4 eV too shallow (34 to 71% of their depth). HSE06's gaps of GaN and AlN are 8% too narrow, and the other hybrids' 5 to 16% too wide. Oxides' gaps may be further off.", "relaxation_energies": "Missed. 20 were too large by 0.17 eV on average (53% of the measured mean), as an offset and not a factor, and the other hybrids' were larger still. In GaN about 0.07 eV of that comes from how the measured ones are defined. Changes within a host were good to 28%, and those over 0.1 eV had the right sign in 96% of pairs. Ten phonon energies were 37% too low, largely as they leave out the ions beyond the cell.", "light": "Missed. All 16 energies were too low, by 0.45 eV on average (17%; DD-r²SCAN's missed by 12% and HISS's by 11%) and by up to 1.3 in ZnO, though changes over 0.2 eV within a host all had the right sign. Ten widths in GaN were within 11% on average, but their order was unreliable.", "cross_sections": "Missed badly. 30 of 44 got a value. The 16 that release under three times their relaxation energy were off by a median factor of 10, and by up to 10⁵. The other 14 were off by a median factor of about 6,000, and by up to 10¹⁰ or more, nearly all too low, as were all 7 at attractive centres.", "barriers": "Missed. The cross-sections' own had a value for only 11, which missed by 0.02 eV on average, or as much as their size. Of the 16 classical barriers on the curves, 8 were under 0.1 eV, and the rest were 0.12 to 2.3 eV. So a high barrier or a small cross-section here doesn't show that the real capture is slow."}, "known_error": "A random sample, of 69 levels of 25 defects, was repeated in HSE06 in a cell about twice as large, at one k-point. In gaps over 2 eV the levels moved by 0.3% of the gap on average, the relaxation energies by 1.5% of their mean and the barriers by 5% of theirs. In narrower gaps those were 1.3%, 7% and 27%, the last mostly in a few cases. Cross-sections typically moved under twofold, but at worst by over 10⁵ (in Ge). By the later, fuller set of those repeats, about one in nine distances between the minima, and one in seven Huang–Rhys factors, moved by 10% or more. Searching 26 crossings in all coordinates changed their barriers by about 20% of their mean, and lowered 5 by over 0.1 eV. In a small cell, VASP's HSE06 repeated 172 sums of the two relaxation energies to 0.3% of their mean in the wider gaps, and to 0.5% in the narrower. In one more it ended in another electronic state, and was 55% higher. A barrier that rests on an extended curve is rough. Searching 47 defects again, with three times the random moves, found a state that was over 0.1 eV lower at 5 of their 154 stable charges (3%), all in oxides.", "definitions": "Q is the mass-weighted distance along the straight line from the higher charge's minimum (x = 0) to the lower's (x = 1). A charge's relaxation energy is its energy at the other's structure above its own minimum. Its phonon energy is from the cell's curvature along Q about that minimum, and its Huang–Rhys factor counts the phonons in its relaxation. A barrier on the curves is the least classical energy at which the two states meet, with the carrier at its band's edge. Tunnelling or a crossing off the line can make a real activation energy far lower, and a repulsive centre's field adds to it. Marcus's is (released − λ)²/4λ, for the mean relaxation energy λ, where the two are within twofold. A capture is inverted if it releases more than the final charge's relaxation energy. Light's energies are vertical ones, between the level and that band's edge. They're given where they lie in the gap and both charges keep the carrier on the defect, and don't show that it glows. A width is at half height, for a Gaussian. It takes one vibration along the line for all those in the cell, and so is narrower than they would give wherever soft and stiff ones both take part. A cross-section is for direct capture by many phonons alone, into one final structure, and is the coefficient over √(3kT/m), with the density-of-states mass. It leaves out capture through excited or hydrogen-like states, other vibrations, Auger capture and light, so a real one can be far larger. The carrier is taken to be in its band, though many oxides trap holes by themselves. A host's atom between the sites, with an empty site beside it, has sometimes just swung aside by about 1 Å, with its bonds whole. A small v is a vacancy.", "notes_with_values_in_HSE06_unless_they_name_another_method": ["In this host HSE06 traps a hole with no defect, about 0.18 eV from its band's edge. So a defect binds one only by as much as its level is deeper than that.", "Some of these results are doubtful; see the notes after them."], "band_gap_eV": {"HSE06": 5.29, "DD-r²SCAN": 6.01, "HISS": 6.14, "r²SCAN": 4.15}, "level_above_valence_band_eV": {"HSE06": 4.82, "DD-r²SCAN": 5.31, "HISS": 5.66, "r²SCAN": 4.05}, "distance_between_the_minima_u½Å": {"HSE06": 1.91, "DD-r²SCAN": 1.9, "HISS": 1.95, "r²SCAN": 1.72}, "longest_move_of_an_atom_Å": {"HSE06": 0.12, "DD-r²SCAN": 0.12, "HISS": 0.12, "r²SCAN": 0.1}, "part_of_each_relaxation_energy_from_ions_beyond_the_cell_eV": 0.27, "states": [{"charge": -4, "net_spin_μB": 1, "structure_in_HSE06": "One O lies between the sites, with 3 Zr at 2.04 to 2.35 Å and 4 O at 2.42 to 2.64 Å. One O lies between the sites, with 4 Zr at 2.13 to 2.28 Å and 5 O at 2.44 to 2.73 Å. One Re lies 0.57 Å from a 7-fold site of Zr, with 4 O at 2.01 to 2.17 Å and 2 Zr at 2.59 to 2.72 Å. A 3-fold site of O is empty, 1.27 Å from the O, 1.21 Å from the O and 4.24 Å from the Re. A 3-fold site of O is empty, 4.05 Å from the O, 1.82 Å from the O and 1.60 Å from the Re. The two empty sites are 2.80 Å apart.", "relaxation_energy_eV": {"HSE06": 0.77, "DD-r²SCAN": 0.79, "HISS": 0.84, "r²SCAN": 0.67}, "phonon_energy_meV": {"HSE06": 33, "DD-r²SCAN": 34, "HISS": 35, "r²SCAN": 33}, "Huang_Rhys_factor": {"HSE06": 18.0, "DD-r²SCAN": 18.0, "HISS": 19.0, "r²SCAN": 15.0}}, {"charge": -5, "net_spin_μB": 0, "structure_in_HSE06": "One O lies between the sites, with 3 Zr at 2.05 to 2.33 Å and 4 O at 2.41 to 2.64 Å. One O lies between the sites, with 4 Zr at 2.14 to 2.27 Å and 5 O at 2.43 to 2.72 Å. One Re lies 0.63 Å from a 7-fold site of Zr, with 4 O at 2.06 to 2.19 Å and 2 Zr at 2.55 to 2.59 Å. A 3-fold site of O is empty, 1.30 Å from the O, 1.17 Å from the O and 4.18 Å from the Re. A 3-fold site of O is empty, 4.09 Å from the O, 1.85 Å from the O and 1.55 Å from the Re. The two empty sites are 2.80 Å apart. Of the host's other atoms, these have drawn together: Zr–Zr from 3.94 to 3.29 Å.", "relaxation_energy_eV": {"HSE06": 0.71, "DD-r²SCAN": 0.74, "HISS": 0.79, "r²SCAN": 0.6}, "phonon_energy_meV": {"HSE06": 33, "DD-r²SCAN": 34, "HISS": 35, "r²SCAN": 32}, "Huang_Rhys_factor": {"HSE06": 17.0, "DD-r²SCAN": 17.0, "HISS": 18.0, "r²SCAN": 14.0}}], "electron_capture": {"reaction": "Re_Zr(-4) + e⁻ → Re_Zr(-5)", "centre": "repulsive", "energy_released_eV": {"HSE06": 0.47, "DD-r²SCAN": 0.7, "HISS": 0.48, "r²SCAN": 0.1}, "barrier_on_the_curves_eV": {"HSE06": 0.02, "DD-r²SCAN": 0.0, "HISS": 0.03}, "Marcus's_barrier_eV": {"HSE06": 0.02, "DD-r²SCAN": 0.0, "HISS": 0.03, "r²SCAN": 0.11}, "absorbed_light_that_frees_the_carrier_eV": {"HSE06": 1.23, "DD-r²SCAN": 1.5, "HISS": 1.32, "r²SCAN": 0.77}, "doubts_on_the_cross_section": "A point charge overstates the repulsion of so heavy or weakly screened a carrier.", "direct_multiphonon_cross_section_at_300_K_cm²": {"HSE06": 1.9e-21, "DD-r²SCAN": 4.1e-21, "HISS": 1.2e-21, "r²SCAN": 4.4e-23}, "its_range_among_the_hybrids_in_decades": 0.5, "in_HSE06": {"coupling_eV_per_u½Å": 0.025, "coupling_taken_at": "Re_Zr(-5)", "Sommerfeld_factor_at_300_K": 4.2e-07, "coefficient_at_300_K_cm³_per_s": 1.2e-14, "cross_section_cm²": {"150 K": 2.4e-23, "450 K": 1.4e-20}, "its_activation_energy_near_300_K_eV": 0.14}}, "hole_capture": {"reaction": "Re_Zr(-5) + h⁺ → Re_Zr(-4)", "centre": "attractive", "energy_released_eV": {"HSE06": 4.82, "DD-r²SCAN": 5.31, "HISS": 5.66, "r²SCAN": 4.05}, "barrier_on_the_curves_eV": {"HSE06": "over 2.5", "DD-r²SCAN": "over 2.5", "HISS": "over 2.5", "r²SCAN": "over 2.5"}, "Marcus's_barrier_eV": {"HSE06": "over 2.5", "DD-r²SCAN": "over 2.5", "HISS": "over 2.5", "r²SCAN": "over 2.5"}, "emitted_light_eV": {"HSE06": 4.06, "DD-r²SCAN": 4.51, "HISS": 4.82, "r²SCAN": 3.38}, "its_width_at_0_K_eV": {"HSE06": 0.48, "DD-r²SCAN": 0.49, "HISS": 0.5, "r²SCAN": 0.46}, "doubts_on_the_cross_section": "In HSE06 the capture releases over three times its relaxation energy, where one vibration gives far too little, and other routes usually take over. The coupling along the line is very weak, as it is where symmetry forbids it, so other vibrations, or a band just past the edge, may carry the capture. An attractive centre often captures much faster through its hydrogen-like states.", "direct_multiphonon_cross_section_at_300_K_cm²": {"HSE06": "under 1e-24", "DD-r²SCAN": "under 1e-24", "HISS": "under 1e-24", "r²SCAN": "under 1e-24"}, "in_HSE06": {"coupling_eV_per_u½Å": 0.0012, "coupling_taken_at": "Re_Zr(-4)", "Sommerfeld_factor_at_300_K": 65.0}}, "agreement_between_methods": {"the_level_lies": {"in the gap's upper half": "HSE06, DD-r²SCAN, HISS and r²SCAN"}, "the_lower_barrier_on_the_curves_is": {"the electron's": "HSE06, DD-r²SCAN, HISS and r²SCAN"}, "the_electron's_capture_is": {"not inverted": "HSE06, DD-r²SCAN, HISS and r²SCAN"}, "the_hole's_capture_is": {"inverted": "HSE06, DD-r²SCAN, HISS and r²SCAN"}, "range_of_λ_among_the_hybrids_as_percent_of_its_mean": 10}, "atoms_in_HSE06": {"orbital_that_takes_the_carrier": "By Löwdin's projections at x = 0.5 and one k-point, which can make like atoms differ, it has 63% on Re1 (mostly d) and 7% on Zr2 (mostly d), and 3% on the half of the atoms that is furthest from the defect.", "bonds_and_near_distances_that_change_most_Å_from_-4_to_-5": ["Zr2–O9 2.579 → 2.736", "Zr2–Re1 2.719 → 2.595", "Zr2–O10 2.461 → 2.582", "Zr6–O5 2.191 → 2.115", "O5–Re1 2.114 → 2.172", "O3–Re1 2.009 → 2.063"], "columns": "atom | place at x = 0, in Å from the defect's middle | move to x = 1, in Å | moments at x = 0 and 1, in μB | Bader charges likewise", "nearest_atoms": ["Re1 | 0.26 0.84 2.75 | 0.02 -0.04 -0.06 | 0.83 0.00 | 0.77 0.48", "O1 | 0.45 -0.97 -2.38 | 0.00 0.00 -0.03 | 0.00 0.00 | -1.31 -1.32", "O2 | -0.40 0.27 -0.46 | 0.02 -0.02 -0.02 | 0.00 0.00 | -1.37 -1.37", "Zr1 | -1.37 -1.42 -1.55 | 0.00 0.01 0.00 | 0.00 0.00 | 2.70 2.70", "Zr2 | -1.80 1.28 1.02 | 0.10 -0.05 0.05 | 0.00 0.00 | 2.45 2.33", "Zr3 | 0.74 -0.91 0.91 | 0.02 -0.03 -0.01 | -0.04 0.00 | 2.29 2.23", "Zr4 | 1.11 0.94 -1.98 | 0.00 -0.01 0.00 | 0.00 0.00 | 2.70 2.69", "O3 | -1.33 2.06 2.93 | -0.02 -0.03 0.06 | 0.05 0.00 | -1.28 -1.28", "O4 | -0.75 -0.49 3.97 | -0.01 0.00 0.03 | 0.04 0.00 | -1.31 -1.30", "O5 | 2.12 -0.08 2.39 | 0.09 -0.02 -0.06 | 0.03 0.00 | -1.35 -1.36", "O6 | 1.42 2.54 2.08 | 0.00 0.03 0.00 | 0.02 0.00 | -1.36 -1.36", "Zr5 | 1.55 -1.11 -4.45 | 0.00 0.00 0.00 | 0.00 0.00 | 2.71 2.71", "O7 | 0.62 0.68 -4.13 | 0.00 0.01 -0.01 | 0.00 0.00 | -1.32 -1.32", "O8 | 2.31 -0.07 -0.32 | 0.01 0.00 -0.03 | 0.00 0.00 | -1.41 -1.41", "Zr6 | 2.99 1.44 1.07 | -0.04 -0.01 0.01 | 0.00 0.00 | 2.68 2.64", "O9 | -3.25 2.56 -0.68 | -0.04 0.03 -0.02 | 0.00 0.00 | -1.39 -1.38", "O10 | -3.65 2.56 2.02 | -0.04 0.01 0.02 | 0.00 0.00 | -1.40 -1.40"]}, "curves_in_HSE06": {"columns": "x | Q in u½Å | the cell's energy in eV above its own minimum, of Re_Zr(-4) | of Re_Zr(-5). Brackets mark a point that the curve leaves out, as one charge's electrons are changing their state there or before it, and a dash one that wasn't obtained.", "points": ["-2.40 | -4.58 | 2.580 | –", "-1.74 | -3.31 | 1.390 | (2.680)", "-1.12 | -2.14 | 0.593 | (1.787)", "-0.54 | -1.02 | 0.137 | 0.991", "0.00 | 0.00 | 0.000 | 0.437", "0.25 | 0.48 | 0.030 | 0.249", "0.50 | 0.95 | 0.122 | 0.112", "0.75 | 1.43 | 0.277 | 0.028", "1.00 | 1.91 | 0.495 | 0.000", "1.55 | 2.97 | 1.211 | 0.146", "2.12 | 4.04 | 2.272 | 0.608", "2.68 | 5.12 | 3.680 | 1.407", "3.27 | 6.24 | 5.504 | 2.606"]}, "host_crystal": {"primitive_cell_Å": ["5.1534 0.0000 -0.0098", "0.0000 5.2249 0.0000", "-0.8617 0.0000 5.2606"], "supercell_matrix": [[-1, -2, -1], [1, -2, 1], [-2, 1, 1]], "nearest_image_Å": 12.5, "means_over_directions_in_r²SCAN": {"optical_permittivity": 4.86, "static_permittivity": 20.1, "mean_longitudinal_optical_phonon_meV": 87}, "masses_of_one_band_and_valley_in_HSE06": {"electron": {"density_of_states": 3.1, "harmonic_mean": 1.4}, "hole": {"density_of_states": 3.3, "harmonic_mean": 2.6}}}, "notes_on_the_results": {"notes_with_values_in_HSE06_unless_they_name_another_method": ["Re_Zr(-4) is never the lowest charge (a negative U), by at least 0.02 eV: -1 and -5 are equal at 4.84 eV from the valence band's edge.", "In HISS the charge correction of Re_Zr(-5) is large or fits poorly, so the level is less sure."]}, "run_times": ["HSE06 relaxation and search for lower electronic states in our DFT code (144 atoms): 24 s on one H200.", "HSE06 relaxation and search for lower electronic states in our DFT code, 2 runs (144 atoms): 30 to 35 s each on one H100.", "HSE06 in our DFT code: both charges' relaxations, the points of both curves, and the searches for lower electronic states (144 atoms): 193 s on one H100.", "HSE06 relaxation of the perfect supercell, and band edges in the primitive cell, in our DFT code (144 atoms): 16 s on one H200.", "HSE06 electron–phonon couplings with the band edges in our DFT code (144 atoms): 135 s on one H100.", "DD-r²SCAN in our DFT code: both charges' relaxations, the points of both curves, and the searches for lower electronic states (144 atoms): 248 s on one H100.", "DD-r²SCAN relaxation of the perfect supercell, and band edges in the primitive cell, in our DFT code (144 atoms): 24 s on one H200.", "HISS in our DFT code: both charges' relaxations, the points of both curves, and the searches for lower electronic states (144 atoms): 257 s on one H100.", "HISS relaxation of the perfect supercell, and band edges in the primitive cell, in our DFT code (144 atoms): 33 s on one H200.", "r²SCAN in our DFT code: both charges' relaxations, the points of both curves, and the searches for lower electronic states (144 atoms): 1,910 s on 32 vCPUs (Intel Xeon).", "r²SCAN relaxation of the perfect supercell, and band edges in the primitive cell, in our DFT code (144 atoms): 12 s on 32 vCPUs (AMD EPYC)."]}